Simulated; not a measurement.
{"formula": "Ba2AgScO4", "space_group": "P4/mmm", "property": "Seebeck coefficient against doping and temperature", "of": {"carriers": "holes"}, "method": {"name": "Boltzmann equation at a constant relaxation time, on HSE06's bands with spin–orbit coupling, as our own script fitted them to its levels and r²SCAN's", "program": "The DFT code and BoltzTraP2 26.3.1", "known_error": "In our only tests with gaps over 1 eV in r²SCAN, on three oxides and TiCoSb, whose gaps reach 2.2 eV, it fell short of all 14 measured coefficients, typically by a third. Our checks add no k-points between the lines that a note describes, so a value can occasionally be off by several times what they show, above all where many bands cross near an edge, as in a supercell."}, "notes": ["Each mass is that of one parabolic band with as many holes and the same conductivity or Seebeck coefficient.", "The values without an axis are for grains of all orientations side by side.", "While one sign of carrier conducts, the coefficient depends on how the relaxation time changes with energy, and not on its length. The second set of values has scattering in proportion to the density of states, which in doped crystals missed measurements by more, nearly always falling short, and sometimes had the wrong sign.", "Doping only moves the Fermi level in the static crystal's bands, which is crude at 10²¹ per cm³. Phonon drag and polarons are left out, and whether the crystal can be so doped or so heated isn't calculated.", "The remaining notes are on the crystal's structure and ground state.", "r²SCAN puts Cu's and Ag's filled d levels too high, so such a compound's gap is typically 0.8 to 1.5 eV too narrow, and can close."], "caution": "Some of these results are doubtful; see the notes after them.", "structure": {"cell": {"a": 4.122, "c": 8.411}, "sites": [["Ag", "1a", 0, 0, 0], ["Ba", "2h", 0.5, 0.5, 0.2794], ["Sc", "1b", 0, 0, 0.5], ["O", "2e", 0, 0.5, 0.5], ["O", "2g", 0, 0, 0.2394]], "relaxed_in": "r²SCAN", "starting_structure": "a calculated one, made by putting other elements into a structure from the Materials Project or the Crystallography Open Database and relaxing it with the learned potential PET-OMat"}, "values": {"net_doping_per_cm3": [1e+18, 1e+19, 1e+20, 1e+21], "seebeck_coefficient_microvolt_per_K": {"300 K": [521, 328, 174, 117], "600 K": [718, 521, 335, 189], "900 K": [811, 612, 417, 236]}, "seebeck_coefficient_with_scattering_by_density_of_states_microvolt_per_K": {"300 K": [435, 240, 77, -12], "600 K": [566, 369, 182, 44], "900 K": [662, 464, 270, 103]}, "seebeck_coefficient_by_axis_microvolt_per_K": {"a": {"300 K": [510, 316, 162, 99], "600 K": [698, 501, 316, 179], "900 K": [800, 602, 407, 232]}, "c": {"300 K": [546, 353, 197, 138], "600 K": [748, 550, 362, 202], "900 K": [824, 625, 429, 241]}}, "conductivity_over_relaxation_time_1e18_per_ohm_m_s": {"300 K": [0.023, 0.23, 2.1, 17], "600 K": [0.017, 0.17, 1.6, 13], "900 K": [0.012, 0.12, 1.2, 11]}, "conductivity_over_relaxation_time_by_axis_1e18_per_ohm_m_s": {"a": {"300 K": [0.024, 0.24, 2.0, 14], "600 K": [0.015, 0.15, 1.4, 11], "900 K": [0.01, 0.1, 1.0, 8.8]}, "c": {"300 K": [0.022, 0.22, 2.2, 23], "600 K": [0.02, 0.2, 2.0, 19], "900 K": [0.016, 0.16, 1.6, 15]}}, "fermi_level_below_the_valence_band_top_eV": {"300 K": [-0.09, -0.02, 0.05, 0.17], "600 K": [-0.26, -0.14, -0.02, 0.12], "900 K": [-0.49, -0.31, -0.13, 0.06]}, "conductivity_mass_in_electron_masses": {"300 K": [1.2, 1.2, 1.4, 1.7], "600 K": [1.7, 1.7, 1.8, 2.1], "900 K": [2.3, 2.3, 2.3, 2.6]}, "seebeck_mass_in_electron_masses": {"300 K": [1.2, 1.3, 1.6, 4.3], "600 K": [2.8, 2.9, 3.1, 4.4], "900 K": [3.9, 3.9, 4.0, 4.3]}, "highest_power_factor_over_relaxation_time_1e10_W_per_m_K2_s": {"300 K": 23, "600 K": 48, "900 K": 61}, "doping_at_that_power_factor_per_cm3": {"300 K": 1e+21, "600 K": 1e+21, "900 K": 1e+21}, "seebeck_coefficient_at_that_power_factor_microvolt_per_K": {"300 K": 117, "600 K": 189, "900 K": 236}, "gap_of_these_bands_eV": 3.12}, "ground_state": {"method": "r²SCAN", "program": "dft", "energy_above_hull_meV_per_atom": 0, "magnetic_order": "none"}, "notes_on_the_results": {"notes": ["The bands are r²SCAN's, corrected by a fit to HSE06's own levels at 54 k-points. Near the edges the fit misses a point that is left out of it by about 9 meV, on average.", "The bands have a gap of 3.12 eV, against a gap of 2.28 eV in r²SCAN with spin–orbit coupling.", "Within 0.3 eV of their top, the valence bands have maxima at Z (one valley), at Z (one valley, 0.09 eV lower), at X (2 valleys, 0.17 eV lower), at M (one valley, 0.22 eV lower) and further off at other points. Valleys with a barrier of under 15 meV between them count as one. Where two bands cross, the interpolation can make the crossing look like a valley.", "The sums count the calculated bands' states within 1.2 eV of the band edges, with BoltzTraP2's limit on the Fermi function's argument (fd._FD_XMAX) set to 60. For the second set, our script finds the mean squared velocity at each energy in bins of 0.005 meV, on up to eight randomly shifted k-meshes.", "BoltzTraP2 interpolated the bands from 370 k-points that symmetry leaves distinct, and misses further points near the edges by about 1 meV. The crystal's lattice planes lie up to 8.4 Å apart, so each k-point near a band edge was put on a line of 12 across the zone, at right angles to those planes. As a check, the sums were repeated with lines of half as many, and with a Fourier series that is smoother from one line to the next, each time with other random shifts. That changes the given tables of Seebeck coefficients and conductivities by 3% or less, with a coefficient's size taken as at least 86 μV/K and at most 500.", "The highest power factor is sought among the dopings of 10¹⁷ to 10²¹ per cm³ that give the coefficient the carriers' own sign, and leave the Fermi level within 0.5 eV of the gap. At 300, 600 and 900 K it is still rising at one of those limits."]}, "run_times": {"this_property": ["r²SCAN+SOC single point with band energies, 2 runs (8 atoms, 64 k-points): 11 s (bands at 40 k-points) and 19 s (bands at 128 k-points) on 16 vCPUs (AMD EPYC).", "r²SCAN+SOC single point with band energies, 3 runs (8 atoms, 64 k-points): from 13 s (bands at 4 k-points) to 20 s (bands at 12 k-points) on 4 vCPUs (Intel Xeon), summing to 47 s.", "Gaussian-process model of a hybrid's correction to the bands, 4 runs: 1 to 2 s each on 4 vCPUs (Intel Xeon), summing to 5 s.", "HSE06+SOC single point with band energies, 3 runs (8 atoms, 75 k-points, light settings): from 54 s (bands at 12 k-points) to 72 s (bands at 18 k-points) on 16 vCPUs (AMD EPYC), summing to 3.2 min.", "r²SCAN+SOC single point with band energies, 2 runs (8 atoms, 64 k-points, bands at 121 k-points): 33 s each on 16 vCPUs (Intel Xeon).", "BoltzTraP2, band interpolation and Boltzmann transport, 3 runs (8 atoms, 7 bands): from 12 s to 17 s (both of those: 370 irreducible k-points) on 4 vCPUs (Intel Xeon), summing to 42 s.", "BoltzTraP2, band interpolation and search for valleys (8 atoms, 7 bands, 134 irreducible k-points): 3 s on 4 vCPUs (Intel Xeon).", "Together these used 84 vCPU-minutes."]}}